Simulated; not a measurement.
{"series": "O₂ molecules in amorphous In–Ga–Zn oxide (In:Ga:Zn = 4:2:3)", "what_changes": "the site", "about": "These values are gathered from the members' own records, and the series may have further members that aren't given here. A pair of members is compared in the methods that have both. The methods disagree on it if two put it in opposite orders, each by more than any stated margin, and it's otherwise too close to tell if one is within that margin. Signs are counted likewise. A percentage is null where the mean size is within the margin. Agreement between methods doesn't show that they're right.", "quantities": [{"quantity": "the barrier of the lowest hop found at charge 0 (O₂ moves to another place), in eV", "methods_and_checks": ["Plane-wave PAW DFT in our DFT code, in periodic amorphous cells of about 72 metal atoms that a learned potential quenched and r²SCAN relaxed. r²SCAN found the structures, and the hybrids are single points there. DD-PBE0 has 1/ε∞ of exact exchange, and HISS is a double range-separated hybrid. Each site is an O that was chosen beside its cell's widest void. \"HSE06, relaxed\" is no single point, but has each structure converged again in HSE06. At each charge DFT relaxed starting structures about the site. Where a first round of those gave a form of the wanted sort, with an even number of electrons, a learned potential proposed more. The lowest form of that sort was taken, which needn't be the lowest in the cell. Where hops were searched, it then settled, step by step, into any lower minimum that it reaches with its charge kept, either over less than 0.2 eV or, if that minimum is no hop away, by a way no higher than its lowest hop. The film wasn't annealed about it. The two added O stay bonded: as a molecule at 0, a superoxide at −1 and a peroxide at −2. Unlike other even forms, the molecule was relaxed with spin, as a triplet, and has to keep at least 1.4 of its spin of 2 on its own atoms. Two separate added O may lie lower, and so may the charge −4, as two oxide ions. The first starts lay within about 3.5 Å of the chosen O, and were followed wherever they relaxed to. No dispersion correction was added, which would lower a molecule's energy in the film. Its turning and rattling are treated as harmonic vibrations, which is crude in a wide void. A hop moves the defect by over 1.5 Å, or changes which anions are bonded to each other. It keeps its charge all the way, and in r²SCAN has a barrier back of at least 0.15 eV. Ways on which the charge leaves for a band weren't aimed at, and don't count. A hop may only cross the void that it's in, and leaving that can take several times as much, so the lowest doesn't show how mobile it is. It starts beside its cell's widest void, so the barriers to leaving that are probably higher than those between narrower places. Only the triplet's moves to other voids were aimed at, and at most sites only to those in which the molecule has at least 1.6 of its spin. That shuts out narrow voids, and any where it shares its spin with the film's O. A way counts if it keeps 1.4 at every minimum, though it may have less at a saddle. Splitting, or bonding to the film's O as a singlet, may be easier. A hop's barrier is r²SCAN's highest saddle over the start, with no zero-point energy or correction for images. Where it has several, those within 0.1 eV of that one were tested too, and some lower ones, as where its prefactor is large. Its rate adds the waiting time over any of them that lengthens the wait by a quarter or more in some method. An untested one may still be the slowest. A rate is along that one way, and counts no time in any minimum but the start. A hop's end may fall further. A single hop may be undone, so these aren't the activation energies of diffusion. A hop is a site's lowest of its sort in r²SCAN, even where the defect would sooner ionise. A site has no value where none of that sort was converged, and may have none where its search suggests a lower one, so those that have one needn't be typical. Nor has it one in a method in which the hop is shallow, with a filled level at its start or a counted saddle over the conduction edge or within 0.3 eV of it. Of a site's hops that end with the same sort of bonds among anions, only the lowest counts, and none does where a lower way was left unjoined. At 14 sites of seven such defects in two compositions, r²SCAN's search was repeated with about twice the starts and paths. Two, of F and Cl in an O's place, found lower starts and hadn't ended. Of the others' 14 lowest barriers, eight stayed within 0.05 eV, and six fell, by 3 to 23%, so a lower hop is often missed. Converged again in cells four times as large, in r²SCAN at the lower cutoff, 13 barriers moved by 0.06 eV (root mean square; 4% of their mean), and one of them by about 20%. Another, which moves 26 atoms, didn't converge there. At the same structures, 94 r²SCAN barriers, none of them O₂'s, differed in VASP by 0.05 eV (root mean square; 4% of their mean), and the oxide ion's by 9%. Against the RPA at the same structures, 131 barriers of F, Cl, N₂ and the oxide ion differed by 8% in r²SCAN, 4% in HSE06, 5% in DD-PBE0 and 14% in HISS (root mean squares, over their mean of 1.3 eV). These defects' prefactors weren't tested, and nor was the harmonic approximation. We know of no measured barrier or rate that is surely this defect's, so these values are unchecked."], "members": [{"member": "cell 1, site 76", "note": "With electrons at the conduction edge, in some method it may sooner change its charge.", "r²SCAN": 3.02, "HSE06": 3.03, "DD-PBE0": 3.03, "HISS": 3.13, "HSE06, relaxed": 3.09}, {"member": "cell 5, site 77", "note": "With electrons at the conduction edge, in some method it may sooner change its charge.", "r²SCAN": 2.02, "HSE06": 2.0, "DD-PBE0": 1.98, "HISS": 1.94, "HSE06, relaxed": 2.01}, {"member": "cell 6, site 145", "note": "With electrons at the conduction edge, in some method it may sooner change its charge.", "r²SCAN": 2.82, "HSE06": 3.19, "DD-PBE0": 3.24, "HISS": 3.54}], "agreement": {"margin": 0.05, "all methods": {"on_each_member's_sign": {"agree": 3, "disagree": 0}, "on_each_pair's_order": {"agree": 2, "disagree": 1}}, "HSE06 against r²SCAN": {"on_each_member's_sign": {"agree": 3, "disagree": 0}, "on_each_pair's_order": {"agree": 2, "disagree": 1}, "mean_difference": 0.12, "mean_absolute_difference_as_percent_of_the_mean_size": 5.1, "mean_absolute_difference_in_changes_between_members_as_percent_of_their_mean_size": 39.0}, "DD-PBE0 against r²SCAN": {"on_each_member's_sign": {"agree": 3, "disagree": 0}, "on_each_pair's_order": {"agree": 2, "disagree": 1}, "mean_difference": 0.13, "mean_absolute_difference_as_percent_of_the_mean_size": 6.0, "mean_absolute_difference_in_changes_between_members_as_percent_of_their_mean_size": 46.0}, "HISS against r²SCAN": {"on_each_member's_sign": {"agree": 3, "disagree": 0}, "on_each_pair's_order": {"agree": 2, "disagree": 1}, "mean_difference": 0.25, "mean_absolute_difference_as_percent_of_the_mean_size": 11.6, "mean_absolute_difference_in_changes_between_members_as_percent_of_their_mean_size": 80.0}, "HSE06, relaxed against r²SCAN": {"on_each_member's_sign": {"agree": 2, "disagree": 0}, "on_each_pair's_order": {"agree": 1, "disagree": 0}, "mean_difference": 0.03, "mean_absolute_difference_as_percent_of_the_mean_size": 1.6, "mean_absolute_difference_in_changes_between_members_as_percent_of_their_mean_size": 8.0}}}, {"quantity": "the level (0/−2) from the conduction edge, in eV", "methods_and_checks": ["Plane-wave PAW DFT in our DFT code, in periodic amorphous cells of about 72 metal atoms that a learned potential quenched and r²SCAN relaxed. r²SCAN found the structures, and the hybrids are single points there. DD-PBE0 has 1/ε∞ of exact exchange, and HISS is a double range-separated hybrid. Each site is an O that was chosen beside its cell's widest void. \"HSE06, relaxed\" is no single point, but has each structure converged again in HSE06. At each charge DFT relaxed starting structures about the site. Where a first round of those gave a form of the wanted sort, with an even number of electrons, a learned potential proposed more. The lowest form of that sort was taken, which needn't be the lowest in the cell. Where hops were searched, it then settled, step by step, into any lower minimum that it reaches with its charge kept, either over less than 0.2 eV or, if that minimum is no hop away, by a way no higher than its lowest hop. The film wasn't annealed about it. The two added O stay bonded: as a molecule at 0, a superoxide at −1 and a peroxide at −2. Unlike other even forms, the molecule was relaxed with spin, as a triplet, and has to keep at least 1.4 of its spin of 2 on its own atoms. Two separate added O may lie lower, and so may the charge −4, as two oxide ions. The first starts lay within about 3.5 Å of the chosen O, and were followed wherever they relaxed to. No dispersion correction was added, which would lower a molecule's energy in the film. Its turning and rattling are treated as harmonic vibrations, which is crude in a wide void. A formation energy has the Fermi level at the same method's conduction edge, counts O from ½O₂ at rest, and has Kumagai and Oba's correction for a charge's images. A level (q/q′) is the Fermi level at which those charges' lowest forms tie. Unless they say otherwise, levels are counted from the same method's conduction edge in the perfect cell, with its atoms at rest, so a positive one is in the band. The valence edge is that cell's highest filled level, and a level under it means that the holes would rather be in the band. Two charges' forms may lie at different places, and what is calculated from both then includes the energy of that move. A site that has no such form, as one that traps nothing, has no value. At 30 sites of ten such defects in three compositions, r²SCAN's search was repeated with up to twice the starts and other random shakes. Of their 55 forms, 51 kept their energy within 0.05 eV. The other four differed by 0.3 to 0.5 eV (20 to 35% of r²SCAN's mean gap), two each way, so a search can miss a lower form. In cells four times as large, relaxed again in r²SCAN at the lower cutoff and with no new search, 55 formation energies moved by 0.13 eV, and 39 levels by 0.12 (root mean squares; both about 9% of that gap). Those of charged added O, of two holes and of two trapped electrons moved by up to 0.5. At the same structures, 16 r²SCAN levels differed in VASP by 0.04 eV, and 47 formation energies by 0.08 (root mean squares; 3 and 6% of that gap). From each method's conduction edge, 27 two-electron levels of added O, and of N, F or Cl in an O's place, lay on average 0.60 eV higher in r²SCAN than in the RPA with G₀W₀'s edge, and 0.42 higher in HSE06 (20 and 14% of G₀W₀'s gap). DD-PBE0's and HISS's differed from the RPA's by 2 and 4% of it (root mean squares). No energy or level of this defect in an amorphous film was compared with a measurement, so those and their trends with composition are unchecked. We found no sound measured energy of a peroxide of In, Ga or Zn. In crystals, the enthalpies of making Li₂O₂, SrO₂ and BaO₂ from their metals' oxides and O₂ were compared with measured ones, at 298 K and with r²SCAN's harmonic modes. HSE06's were too high by 0.29 eV for each added O (a root mean square; 49% of their size), which misses our bar of 0.2 eV, DD-PBE0's by 49%, HISS's by 41% and r²SCAN's by 27%. HSE06's changes between metals were off by 17% of the measured changes, within our bar of 50%. HSE06's gap of amorphous InGaZnO₄ is 21% under measured ones, and DD-PBE0's and HISS's are 8 to 9% over."], "members": [{"member": "cell 1, site 76", "note": "One of its forms is shallow in r²SCAN.", "r²SCAN": -0.28, "HSE06": -0.57, "DD-PBE0": -0.94, "HISS": -1.04, "HSE06, relaxed": -0.56}, {"member": "cell 2, site 95", "r²SCAN": -0.24, "HSE06": -0.46, "DD-PBE0": -0.83, "HISS": -0.91, "HSE06, relaxed": -0.48}, {"member": "cell 3, site 128", "r²SCAN": -0.54, "HSE06": -0.77, "DD-PBE0": -1.14, "HISS": -1.24, "HSE06, relaxed": -0.79}, {"member": "cell 4, site 94", "r²SCAN": -0.54, "HSE06": -0.75, "DD-PBE0": -1.13, "HISS": -1.28, "HSE06, relaxed": -0.78}, {"member": "cell 5, site 77", "note": "Its charges' forms lie 4.8 Å apart. One of its forms is shallow in r²SCAN.", "r²SCAN": 0.1, "HSE06": -0.11, "DD-PBE0": -0.48, "HISS": -0.53, "HSE06, relaxed": -0.13}, {"member": "cell 6, site 145", "r²SCAN": -0.45, "HSE06": -0.6, "DD-PBE0": -0.95, "HISS": -0.91, "HSE06, relaxed": -0.65}], "agreement": {"margin": 0.05, "all methods": {"on_each_member's_sign": {"agree": 5, "disagree": 1}, "on_each_pair's_order": {"agree": 11, "disagree": 1, "too_close_to_tell": 3}}, "HSE06 against r²SCAN": {"on_each_member's_sign": {"agree": 5, "disagree": 1}, "on_each_pair's_order": {"agree": 12, "disagree": 0, "too_close_to_tell": 3}, "mean_difference": -0.218, "mean_absolute_difference_as_percent_of_the_mean_size": 60.9, "mean_absolute_difference_in_changes_between_members_as_percent_of_their_mean_size": 18.0}, "DD-PBE0 against r²SCAN": {"on_each_member's_sign": {"agree": 5, "disagree": 1}, "on_each_pair's_order": {"agree": 12, "disagree": 0, "too_close_to_tell": 3}, "mean_difference": -0.587, "mean_absolute_difference_as_percent_of_the_mean_size": 163.7, "mean_absolute_difference_in_changes_between_members_as_percent_of_their_mean_size": 20.1}, "HISS against r²SCAN": {"on_each_member's_sign": {"agree": 5, "disagree": 1}, "on_each_pair's_order": {"agree": 11, "disagree": 1, "too_close_to_tell": 3}, "mean_difference": -0.66, "mean_absolute_difference_as_percent_of_the_mean_size": 184.2, "mean_absolute_difference_in_changes_between_members_as_percent_of_their_mean_size": 43.6}, "HSE06, relaxed against r²SCAN": {"on_each_member's_sign": {"agree": 5, "disagree": 1}, "on_each_pair's_order": {"agree": 13, "disagree": 0, "too_close_to_tell": 2}, "mean_difference": -0.24, "mean_absolute_difference_as_percent_of_the_mean_size": 67.0, "mean_absolute_difference_in_changes_between_members_as_percent_of_their_mean_size": 10.8}}}, {"quantity": "the level (0/−1) from the conduction edge, in eV", "methods_and_checks": ["Plane-wave PAW DFT in our DFT code, in periodic amorphous cells of about 72 metal atoms that a learned potential quenched and r²SCAN relaxed. r²SCAN found the structures, and the hybrids are single points there. DD-PBE0 has 1/ε∞ of exact exchange, and HISS is a double range-separated hybrid. Each site is an O that was chosen beside its cell's widest void. \"HSE06, relaxed\" is no single point, but has each structure converged again in HSE06. At each charge DFT relaxed starting structures about the site. Where a first round of those gave a form of the wanted sort, with an even number of electrons, a learned potential proposed more. The lowest form of that sort was taken, which needn't be the lowest in the cell. Where hops were searched, it then settled, step by step, into any lower minimum that it reaches with its charge kept, either over less than 0.2 eV or, if that minimum is no hop away, by a way no higher than its lowest hop. The film wasn't annealed about it. The two added O stay bonded: as a molecule at 0, a superoxide at −1 and a peroxide at −2. Unlike other even forms, the molecule was relaxed with spin, as a triplet, and has to keep at least 1.4 of its spin of 2 on its own atoms. Two separate added O may lie lower, and so may the charge −4, as two oxide ions. The first starts lay within about 3.5 Å of the chosen O, and were followed wherever they relaxed to. No dispersion correction was added, which would lower a molecule's energy in the film. Its turning and rattling are treated as harmonic vibrations, which is crude in a wide void. A formation energy has the Fermi level at the same method's conduction edge, counts O from ½O₂ at rest, and has Kumagai and Oba's correction for a charge's images. A level (q/q′) is the Fermi level at which those charges' lowest forms tie. Unless they say otherwise, levels are counted from the same method's conduction edge in the perfect cell, with its atoms at rest, so a positive one is in the band. The valence edge is that cell's highest filled level, and a level under it means that the holes would rather be in the band. Two charges' forms may lie at different places, and what is calculated from both then includes the energy of that move. A site that has no such form, as one that traps nothing, has no value. At 30 sites of ten such defects in three compositions, r²SCAN's search was repeated with up to twice the starts and other random shakes. Of their 55 forms, 51 kept their energy within 0.05 eV. The other four differed by 0.3 to 0.5 eV (20 to 35% of r²SCAN's mean gap), two each way, so a search can miss a lower form. In cells four times as large, relaxed again in r²SCAN at the lower cutoff and with no new search, 55 formation energies moved by 0.13 eV, and 39 levels by 0.12 (root mean squares; both about 9% of that gap). Those of charged added O, of two holes and of two trapped electrons moved by up to 0.5. At the same structures, 16 r²SCAN levels differed in VASP by 0.04 eV, and 47 formation energies by 0.08 (root mean squares; 3 and 6% of that gap). From each method's conduction edge, 27 two-electron levels of added O, and of N, F or Cl in an O's place, lay on average 0.60 eV higher in r²SCAN than in the RPA with G₀W₀'s edge, and 0.42 higher in HSE06 (20 and 14% of G₀W₀'s gap). DD-PBE0's and HISS's differed from the RPA's by 2 and 4% of it (root mean squares). No energy or level of this defect in an amorphous film was compared with a measurement, so those and their trends with composition are unchecked. We found no sound measured energy of a peroxide of In, Ga or Zn. In crystals, the enthalpies of making Li₂O₂, SrO₂ and BaO₂ from their metals' oxides and O₂ were compared with measured ones, at 298 K and with r²SCAN's harmonic modes. HSE06's were too high by 0.29 eV for each added O (a root mean square; 49% of their size), which misses our bar of 0.2 eV, DD-PBE0's by 49%, HISS's by 41% and r²SCAN's by 27%. HSE06's changes between metals were off by 17% of the measured changes, within our bar of 50%. HSE06's gap of amorphous InGaZnO₄ is 21% under measured ones, and DD-PBE0's and HISS's are 8 to 9% over."], "members": [{"member": "cell 1, site 76", "r²SCAN": -0.46, "HSE06": -0.88, "DD-PBE0": -1.27, "HISS": -1.43, "HSE06, relaxed": -0.86}, {"member": "cell 2, site 95", "r²SCAN": -0.48, "HSE06": -0.76, "DD-PBE0": -1.13, "HISS": -1.26, "HSE06, relaxed": -0.73}, {"member": "cell 3, site 128", "r²SCAN": -0.63, "HSE06": -0.88, "DD-PBE0": -1.25, "HISS": -1.37, "HSE06, relaxed": -0.91}, {"member": "cell 4, site 94", "r²SCAN": -0.77, "HSE06": -1.03, "DD-PBE0": -1.41, "HISS": -1.64, "HSE06, relaxed": -1.04}, {"member": "cell 5, site 77", "r²SCAN": -0.2, "HSE06": -0.46, "DD-PBE0": -0.83, "HISS": -0.93, "HSE06, relaxed": -0.47}, {"member": "cell 6, site 145", "note": "Its charges' forms lie 6.0 Å apart.", "r²SCAN": -0.58, "HSE06": -0.84, "DD-PBE0": -1.23, "HISS": -1.34, "HSE06, relaxed": -0.89}], "agreement": {"margin": 0.05, "all methods": {"on_each_member's_sign": {"agree": 6, "disagree": 0}, "on_each_pair's_order": {"agree": 11, "disagree": 2, "too_close_to_tell": 2}}, "HSE06 against r²SCAN": {"on_each_member's_sign": {"agree": 6, "disagree": 0}, "on_each_pair's_order": {"agree": 11, "disagree": 0, "too_close_to_tell": 4}, "mean_difference": -0.288, "mean_absolute_difference_as_percent_of_the_mean_size": 55.4, "mean_absolute_difference_in_changes_between_members_as_percent_of_their_mean_size": 26.3}, "DD-PBE0 against r²SCAN": {"on_each_member's_sign": {"agree": 6, "disagree": 0}, "on_each_pair's_order": {"agree": 11, "disagree": 0, "too_close_to_tell": 4}, "mean_difference": -0.667, "mean_absolute_difference_as_percent_of_the_mean_size": 128.2, "mean_absolute_difference_in_changes_between_members_as_percent_of_their_mean_size": 29.5}, "HISS against r²SCAN": {"on_each_member's_sign": {"agree": 6, "disagree": 0}, "on_each_pair's_order": {"agree": 11, "disagree": 2, "too_close_to_tell": 2}, "mean_difference": -0.808, "mean_absolute_difference_as_percent_of_the_mean_size": 155.4, "mean_absolute_difference_in_changes_between_members_as_percent_of_their_mean_size": 46.5}, "HSE06, relaxed against r²SCAN": {"on_each_member's_sign": {"agree": 6, "disagree": 0}, "on_each_pair's_order": {"agree": 11, "disagree": 0, "too_close_to_tell": 4}, "mean_difference": -0.297, "mean_absolute_difference_as_percent_of_the_mean_size": 57.1, "mean_absolute_difference_in_changes_between_members_as_percent_of_their_mean_size": 25.4}}}, {"quantity": "the level (−1/−2) from the conduction edge, in eV", "methods_and_checks": ["Plane-wave PAW DFT in our DFT code, in periodic amorphous cells of about 72 metal atoms that a learned potential quenched and r²SCAN relaxed. r²SCAN found the structures, and the hybrids are single points there. DD-PBE0 has 1/ε∞ of exact exchange, and HISS is a double range-separated hybrid. Each site is an O that was chosen beside its cell's widest void. \"HSE06, relaxed\" is no single point, but has each structure converged again in HSE06. At each charge DFT relaxed starting structures about the site. Where a first round of those gave a form of the wanted sort, with an even number of electrons, a learned potential proposed more. The lowest form of that sort was taken, which needn't be the lowest in the cell. Where hops were searched, it then settled, step by step, into any lower minimum that it reaches with its charge kept, either over less than 0.2 eV or, if that minimum is no hop away, by a way no higher than its lowest hop. The film wasn't annealed about it. The two added O stay bonded: as a molecule at 0, a superoxide at −1 and a peroxide at −2. Unlike other even forms, the molecule was relaxed with spin, as a triplet, and has to keep at least 1.4 of its spin of 2 on its own atoms. Two separate added O may lie lower, and so may the charge −4, as two oxide ions. The first starts lay within about 3.5 Å of the chosen O, and were followed wherever they relaxed to. No dispersion correction was added, which would lower a molecule's energy in the film. Its turning and rattling are treated as harmonic vibrations, which is crude in a wide void. A formation energy has the Fermi level at the same method's conduction edge, counts O from ½O₂ at rest, and has Kumagai and Oba's correction for a charge's images. A level (q/q′) is the Fermi level at which those charges' lowest forms tie. Unless they say otherwise, levels are counted from the same method's conduction edge in the perfect cell, with its atoms at rest, so a positive one is in the band. The valence edge is that cell's highest filled level, and a level under it means that the holes would rather be in the band. Two charges' forms may lie at different places, and what is calculated from both then includes the energy of that move. A site that has no such form, as one that traps nothing, has no value. At 30 sites of ten such defects in three compositions, r²SCAN's search was repeated with up to twice the starts and other random shakes. Of their 55 forms, 51 kept their energy within 0.05 eV. The other four differed by 0.3 to 0.5 eV (20 to 35% of r²SCAN's mean gap), two each way, so a search can miss a lower form. In cells four times as large, relaxed again in r²SCAN at the lower cutoff and with no new search, 55 formation energies moved by 0.13 eV, and 39 levels by 0.12 (root mean squares; both about 9% of that gap). Those of charged added O, of two holes and of two trapped electrons moved by up to 0.5. At the same structures, 16 r²SCAN levels differed in VASP by 0.04 eV, and 47 formation energies by 0.08 (root mean squares; 3 and 6% of that gap). From each method's conduction edge, 27 two-electron levels of added O, and of N, F or Cl in an O's place, lay on average 0.60 eV higher in r²SCAN than in the RPA with G₀W₀'s edge, and 0.42 higher in HSE06 (20 and 14% of G₀W₀'s gap). DD-PBE0's and HISS's differed from the RPA's by 2 and 4% of it (root mean squares). No energy or level of this defect in an amorphous film was compared with a measurement, so those and their trends with composition are unchecked. We found no sound measured energy of a peroxide of In, Ga or Zn. In crystals, the enthalpies of making Li₂O₂, SrO₂ and BaO₂ from their metals' oxides and O₂ were compared with measured ones, at 298 K and with r²SCAN's harmonic modes. HSE06's were too high by 0.29 eV for each added O (a root mean square; 49% of their size), which misses our bar of 0.2 eV, DD-PBE0's by 49%, HISS's by 41% and r²SCAN's by 27%. HSE06's changes between metals were off by 17% of the measured changes, within our bar of 50%. HSE06's gap of amorphous InGaZnO₄ is 21% under measured ones, and DD-PBE0's and HISS's are 8 to 9% over."], "members": [{"member": "cell 1, site 76", "note": "One of its forms is shallow in r²SCAN.", "r²SCAN": -0.1, "HSE06": -0.25, "DD-PBE0": -0.61, "HISS": -0.64, "HSE06, relaxed": -0.27}, {"member": "cell 2, site 95", "r²SCAN": -0.01, "HSE06": -0.17, "DD-PBE0": -0.53, "HISS": -0.56, "HSE06, relaxed": -0.22}, {"member": "cell 3, site 128", "r²SCAN": -0.45, "HSE06": -0.67, "DD-PBE0": -1.04, "HISS": -1.1, "HSE06, relaxed": -0.68}, {"member": "cell 4, site 94", "r²SCAN": -0.31, "HSE06": -0.47, "DD-PBE0": -0.84, "HISS": -0.91, "HSE06, relaxed": -0.52}, {"member": "cell 5, site 77", "note": "Its charges' forms lie 4.9 Å apart. One of its forms is shallow in r²SCAN.", "r²SCAN": 0.4, "HSE06": 0.24, "DD-PBE0": -0.12, "HISS": -0.13, "HSE06, relaxed": 0.21}, {"member": "cell 6, site 145", "note": "Its charges' forms lie 6.1 Å apart.", "r²SCAN": -0.32, "HSE06": -0.35, "DD-PBE0": -0.68, "HISS": -0.47, "HSE06, relaxed": -0.41}], "agreement": {"margin": 0.05, "all methods": {"on_each_member's_sign": {"agree": 4, "disagree": 1, "too_close_to_tell": 1}, "on_each_pair's_order": {"agree": 11, "disagree": 2, "too_close_to_tell": 2}}, "HSE06 against r²SCAN": {"on_each_member's_sign": {"agree": 5, "disagree": 0, "too_close_to_tell": 1}, "on_each_pair's_order": {"agree": 14, "disagree": 0, "too_close_to_tell": 1}, "mean_difference": -0.147, "mean_absolute_difference_as_percent_of_the_mean_size": 55.3, "mean_absolute_difference_in_changes_between_members_as_percent_of_their_mean_size": 18.2}, "DD-PBE0 against r²SCAN": {"on_each_member's_sign": {"agree": 4, "disagree": 1, "too_close_to_tell": 1}, "on_each_pair's_order": {"agree": 14, "disagree": 0, "too_close_to_tell": 1}, "mean_difference": -0.505, "mean_absolute_difference_as_percent_of_the_mean_size": 190.6, "mean_absolute_difference_in_changes_between_members_as_percent_of_their_mean_size": 22.4}, "HISS against r²SCAN": {"on_each_member's_sign": {"agree": 4, "disagree": 1, "too_close_to_tell": 1}, "on_each_pair's_order": {"agree": 12, "disagree": 2, "too_close_to_tell": 1}, "mean_difference": -0.503, "mean_absolute_difference_as_percent_of_the_mean_size": 189.9, "mean_absolute_difference_in_changes_between_members_as_percent_of_their_mean_size": 50.5}, "HSE06, relaxed against r²SCAN": {"on_each_member's_sign": {"agree": 5, "disagree": 0, "too_close_to_tell": 1}, "on_each_pair's_order": {"agree": 13, "disagree": 0, "too_close_to_tell": 2}, "mean_difference": -0.183, "mean_absolute_difference_as_percent_of_the_mean_size": 69.2, "mean_absolute_difference_in_changes_between_members_as_percent_of_their_mean_size": 15.6}}}, {"quantity": "the correlation energy U, which is the second electron's level less the first's, in eV", "methods_and_checks": ["Plane-wave PAW DFT in our DFT code, in periodic amorphous cells of about 72 metal atoms that a learned potential quenched and r²SCAN relaxed. r²SCAN found the structures, and the hybrids are single points there. DD-PBE0 has 1/ε∞ of exact exchange, and HISS is a double range-separated hybrid. Each site is an O that was chosen beside its cell's widest void. \"HSE06, relaxed\" is no single point, but has each structure converged again in HSE06. At each charge DFT relaxed starting structures about the site. Where a first round of those gave a form of the wanted sort, with an even number of electrons, a learned potential proposed more. The lowest form of that sort was taken, which needn't be the lowest in the cell. Where hops were searched, it then settled, step by step, into any lower minimum that it reaches with its charge kept, either over less than 0.2 eV or, if that minimum is no hop away, by a way no higher than its lowest hop. The film wasn't annealed about it. The two added O stay bonded: as a molecule at 0, a superoxide at −1 and a peroxide at −2. Unlike other even forms, the molecule was relaxed with spin, as a triplet, and has to keep at least 1.4 of its spin of 2 on its own atoms. Two separate added O may lie lower, and so may the charge −4, as two oxide ions. The first starts lay within about 3.5 Å of the chosen O, and were followed wherever they relaxed to. No dispersion correction was added, which would lower a molecule's energy in the film. Its turning and rattling are treated as harmonic vibrations, which is crude in a wide void. A formation energy has the Fermi level at the same method's conduction edge, counts O from ½O₂ at rest, and has Kumagai and Oba's correction for a charge's images. A level (q/q′) is the Fermi level at which those charges' lowest forms tie. Unless they say otherwise, levels are counted from the same method's conduction edge in the perfect cell, with its atoms at rest, so a positive one is in the band. The valence edge is that cell's highest filled level, and a level under it means that the holes would rather be in the band. Two charges' forms may lie at different places, and what is calculated from both then includes the energy of that move. A site that has no such form, as one that traps nothing, has no value. At 30 sites of ten such defects in three compositions, r²SCAN's search was repeated with up to twice the starts and other random shakes. Of their 55 forms, 51 kept their energy within 0.05 eV. The other four differed by 0.3 to 0.5 eV (20 to 35% of r²SCAN's mean gap), two each way, so a search can miss a lower form. In cells four times as large, relaxed again in r²SCAN at the lower cutoff and with no new search, 55 formation energies moved by 0.13 eV, and 39 levels by 0.12 (root mean squares; both about 9% of that gap). Those of charged added O, of two holes and of two trapped electrons moved by up to 0.5. At the same structures, 16 r²SCAN levels differed in VASP by 0.04 eV, and 47 formation energies by 0.08 (root mean squares; 3 and 6% of that gap). From each method's conduction edge, 27 two-electron levels of added O, and of N, F or Cl in an O's place, lay on average 0.60 eV higher in r²SCAN than in the RPA with G₀W₀'s edge, and 0.42 higher in HSE06 (20 and 14% of G₀W₀'s gap). DD-PBE0's and HISS's differed from the RPA's by 2 and 4% of it (root mean squares). No energy or level of this defect in an amorphous film was compared with a measurement, so those and their trends with composition are unchecked. We found no sound measured energy of a peroxide of In, Ga or Zn. In crystals, the enthalpies of making Li₂O₂, SrO₂ and BaO₂ from their metals' oxides and O₂ were compared with measured ones, at 298 K and with r²SCAN's harmonic modes. HSE06's were too high by 0.29 eV for each added O (a root mean square; 49% of their size), which misses our bar of 0.2 eV, DD-PBE0's by 49%, HISS's by 41% and r²SCAN's by 27%. HSE06's changes between metals were off by 17% of the measured changes, within our bar of 50%. HSE06's gap of amorphous InGaZnO₄ is 21% under measured ones, and DD-PBE0's and HISS's are 8 to 9% over."], "members": [{"member": "cell 1, site 76", "note": "One of its forms is shallow in r²SCAN.", "r²SCAN": 0.36, "HSE06": 0.63, "DD-PBE0": 0.66, "HISS": 0.79, "HSE06, relaxed": 0.59}, {"member": "cell 2, site 95", "r²SCAN": 0.47, "HSE06": 0.59, "DD-PBE0": 0.6, "HISS": 0.7, "HSE06, relaxed": 0.51}, {"member": "cell 3, site 128", "r²SCAN": 0.18, "HSE06": 0.21, "DD-PBE0": 0.21, "HISS": 0.27, "HSE06, relaxed": 0.24}, {"member": "cell 4, site 94", "r²SCAN": 0.45, "HSE06": 0.55, "DD-PBE0": 0.57, "HISS": 0.73, "HSE06, relaxed": 0.52}, {"member": "cell 5, site 77", "note": "Its charges' forms lie up to 4.9 Å apart. One of its forms is shallow in r²SCAN.", "r²SCAN": 0.6, "HSE06": 0.7, "DD-PBE0": 0.71, "HISS": 0.8, "HSE06, relaxed": 0.68}, {"member": "cell 6, site 145", "note": "Its charges' forms lie up to 6.1 Å apart.", "r²SCAN": 0.26, "HSE06": 0.49, "DD-PBE0": 0.55, "HISS": 0.87, "HSE06, relaxed": 0.47}], "agreement": {"margin": 0.05, "all methods": {"on_each_member's_sign": {"agree": 6, "disagree": 0}, "on_each_pair's_order": {"agree": 7, "disagree": 6, "too_close_to_tell": 2}}, "HSE06 against r²SCAN": {"on_each_member's_sign": {"agree": 6, "disagree": 0}, "on_each_pair's_order": {"agree": 12, "disagree": 1, "too_close_to_tell": 2}, "mean_difference": 0.142, "mean_absolute_difference_as_percent_of_the_mean_size": 36.6, "mean_absolute_difference_in_changes_between_members_as_percent_of_their_mean_size": 57.1}, "DD-PBE0 against r²SCAN": {"on_each_member's_sign": {"agree": 6, "disagree": 0}, "on_each_pair's_order": {"agree": 9, "disagree": 2, "too_close_to_tell": 4}, "mean_difference": 0.163, "mean_absolute_difference_as_percent_of_the_mean_size": 42.2, "mean_absolute_difference_in_changes_between_members_as_percent_of_their_mean_size": 67.4}, "HISS against r²SCAN": {"on_each_member's_sign": {"agree": 6, "disagree": 0}, "on_each_pair's_order": {"agree": 7, "disagree": 6, "too_close_to_tell": 2}, "mean_difference": 0.307, "mean_absolute_difference_as_percent_of_the_mean_size": 79.3, "mean_absolute_difference_in_changes_between_members_as_percent_of_their_mean_size": 118.4}, "HSE06, relaxed against r²SCAN": {"on_each_member's_sign": {"agree": 6, "disagree": 0}, "on_each_pair's_order": {"agree": 10, "disagree": 2, "too_close_to_tell": 3}, "mean_difference": 0.115, "mean_absolute_difference_as_percent_of_the_mean_size": 29.7, "mean_absolute_difference_in_changes_between_members_as_percent_of_their_mean_size": 50.0}}}, {"quantity": "the formation energy at charge 0, in eV", "methods_and_checks": ["Plane-wave PAW DFT in our DFT code, in periodic amorphous cells of about 72 metal atoms that a learned potential quenched and r²SCAN relaxed. r²SCAN found the structures, and the hybrids are single points there. DD-PBE0 has 1/ε∞ of exact exchange, and HISS is a double range-separated hybrid. Each site is an O that was chosen beside its cell's widest void. \"HSE06, relaxed\" is no single point, but has each structure converged again in HSE06. At each charge DFT relaxed starting structures about the site. Where a first round of those gave a form of the wanted sort, with an even number of electrons, a learned potential proposed more. The lowest form of that sort was taken, which needn't be the lowest in the cell. Where hops were searched, it then settled, step by step, into any lower minimum that it reaches with its charge kept, either over less than 0.2 eV or, if that minimum is no hop away, by a way no higher than its lowest hop. The film wasn't annealed about it. The two added O stay bonded: as a molecule at 0, a superoxide at −1 and a peroxide at −2. Unlike other even forms, the molecule was relaxed with spin, as a triplet, and has to keep at least 1.4 of its spin of 2 on its own atoms. Two separate added O may lie lower, and so may the charge −4, as two oxide ions. The first starts lay within about 3.5 Å of the chosen O, and were followed wherever they relaxed to. No dispersion correction was added, which would lower a molecule's energy in the film. Its turning and rattling are treated as harmonic vibrations, which is crude in a wide void. A formation energy has the Fermi level at the same method's conduction edge, counts O from ½O₂ at rest, and has Kumagai and Oba's correction for a charge's images. A level (q/q′) is the Fermi level at which those charges' lowest forms tie. Unless they say otherwise, levels are counted from the same method's conduction edge in the perfect cell, with its atoms at rest, so a positive one is in the band. The valence edge is that cell's highest filled level, and a level under it means that the holes would rather be in the band. Two charges' forms may lie at different places, and what is calculated from both then includes the energy of that move. A site that has no such form, as one that traps nothing, has no value. At 30 sites of ten such defects in three compositions, r²SCAN's search was repeated with up to twice the starts and other random shakes. Of their 55 forms, 51 kept their energy within 0.05 eV. The other four differed by 0.3 to 0.5 eV (20 to 35% of r²SCAN's mean gap), two each way, so a search can miss a lower form. In cells four times as large, relaxed again in r²SCAN at the lower cutoff and with no new search, 55 formation energies moved by 0.13 eV, and 39 levels by 0.12 (root mean squares; both about 9% of that gap). Those of charged added O, of two holes and of two trapped electrons moved by up to 0.5. At the same structures, 16 r²SCAN levels differed in VASP by 0.04 eV, and 47 formation energies by 0.08 (root mean squares; 3 and 6% of that gap). From each method's conduction edge, 27 two-electron levels of added O, and of N, F or Cl in an O's place, lay on average 0.60 eV higher in r²SCAN than in the RPA with G₀W₀'s edge, and 0.42 higher in HSE06 (20 and 14% of G₀W₀'s gap). DD-PBE0's and HISS's differed from the RPA's by 2 and 4% of it (root mean squares). No energy or level of this defect in an amorphous film was compared with a measurement, so those and their trends with composition are unchecked. We found no sound measured energy of a peroxide of In, Ga or Zn. In crystals, the enthalpies of making Li₂O₂, SrO₂ and BaO₂ from their metals' oxides and O₂ were compared with measured ones, at 298 K and with r²SCAN's harmonic modes. HSE06's were too high by 0.29 eV for each added O (a root mean square; 49% of their size), which misses our bar of 0.2 eV, DD-PBE0's by 49%, HISS's by 41% and r²SCAN's by 27%. HSE06's changes between metals were off by 17% of the measured changes, within our bar of 50%. HSE06's gap of amorphous InGaZnO₄ is 21% under measured ones, and DD-PBE0's and HISS's are 8 to 9% over."], "members": [{"member": "cell 1, site 76", "r²SCAN": 0.89, "HSE06": 1.61, "DD-PBE0": 1.61, "HISS": 1.63, "HSE06, relaxed": 1.53}, {"member": "cell 2, site 95", "r²SCAN": 1.32, "HSE06": 1.92, "DD-PBE0": 1.91, "HISS": 1.95, "HSE06, relaxed": 1.86}, {"member": "cell 3, site 128", "r²SCAN": 0.93, "HSE06": 1.44, "DD-PBE0": 1.42, "HISS": 1.41, "HSE06, relaxed": 1.41}, {"member": "cell 4, site 94", "r²SCAN": 0.42, "HSE06": 0.9, "DD-PBE0": 0.91, "HISS": 1.0, "HSE06, relaxed": 0.88}, {"member": "cell 5, site 77", "r²SCAN": 0.98, "HSE06": 1.52, "DD-PBE0": 1.5, "HISS": 1.42, "HSE06, relaxed": 1.48}, {"member": "cell 6, site 145", "r²SCAN": 0.6, "HSE06": 1.1, "DD-PBE0": 1.08, "HISS": 1.01, "HSE06, relaxed": 1.09}], "agreement": {"margin": 0.05, "all methods": {"on_each_member's_sign": {"agree": 6, "disagree": 0}, "on_each_pair's_order": {"agree": 11, "disagree": 1, "too_close_to_tell": 3}}, "HSE06 against r²SCAN": {"on_each_member's_sign": {"agree": 6, "disagree": 0}, "on_each_pair's_order": {"agree": 12, "disagree": 1, "too_close_to_tell": 2}, "mean_difference": 0.558, "mean_absolute_difference_as_percent_of_the_mean_size": 65.2, "mean_absolute_difference_in_changes_between_members_as_percent_of_their_mean_size": 26.9}, "DD-PBE0 against r²SCAN": {"on_each_member's_sign": {"agree": 6, "disagree": 0}, "on_each_pair's_order": {"agree": 12, "disagree": 1, "too_close_to_tell": 2}, "mean_difference": 0.548, "mean_absolute_difference_as_percent_of_the_mean_size": 64.0, "mean_absolute_difference_in_changes_between_members_as_percent_of_their_mean_size": 26.9}, "HISS against r²SCAN": {"on_each_member's_sign": {"agree": 6, "disagree": 0}, "on_each_pair's_order": {"agree": 11, "disagree": 1, "too_close_to_tell": 3}, "mean_difference": 0.547, "mean_absolute_difference_as_percent_of_the_mean_size": 63.8, "mean_absolute_difference_in_changes_between_members_as_percent_of_their_mean_size": 40.8}, "HSE06, relaxed against r²SCAN": {"on_each_member's_sign": {"agree": 6, "disagree": 0}, "on_each_pair's_order": {"agree": 12, "disagree": 0, "too_close_to_tell": 3}, "mean_difference": 0.518, "mean_absolute_difference_as_percent_of_the_mean_size": 60.5, "mean_absolute_difference_in_changes_between_members_as_percent_of_their_mean_size": 19.2}}}, {"quantity": "the formation energy at charge −1, in eV", "methods_and_checks": ["Plane-wave PAW DFT in our DFT code, in periodic amorphous cells of about 72 metal atoms that a learned potential quenched and r²SCAN relaxed. r²SCAN found the structures, and the hybrids are single points there. DD-PBE0 has 1/ε∞ of exact exchange, and HISS is a double range-separated hybrid. Each site is an O that was chosen beside its cell's widest void. \"HSE06, relaxed\" is no single point, but has each structure converged again in HSE06. At each charge DFT relaxed starting structures about the site. Where a first round of those gave a form of the wanted sort, with an even number of electrons, a learned potential proposed more. The lowest form of that sort was taken, which needn't be the lowest in the cell. Where hops were searched, it then settled, step by step, into any lower minimum that it reaches with its charge kept, either over less than 0.2 eV or, if that minimum is no hop away, by a way no higher than its lowest hop. The film wasn't annealed about it. The two added O stay bonded: as a molecule at 0, a superoxide at −1 and a peroxide at −2. Unlike other even forms, the molecule was relaxed with spin, as a triplet, and has to keep at least 1.4 of its spin of 2 on its own atoms. Two separate added O may lie lower, and so may the charge −4, as two oxide ions. The first starts lay within about 3.5 Å of the chosen O, and were followed wherever they relaxed to. No dispersion correction was added, which would lower a molecule's energy in the film. Its turning and rattling are treated as harmonic vibrations, which is crude in a wide void. A formation energy has the Fermi level at the same method's conduction edge, counts O from ½O₂ at rest, and has Kumagai and Oba's correction for a charge's images. A level (q/q′) is the Fermi level at which those charges' lowest forms tie. Unless they say otherwise, levels are counted from the same method's conduction edge in the perfect cell, with its atoms at rest, so a positive one is in the band. The valence edge is that cell's highest filled level, and a level under it means that the holes would rather be in the band. Two charges' forms may lie at different places, and what is calculated from both then includes the energy of that move. A site that has no such form, as one that traps nothing, has no value. At 30 sites of ten such defects in three compositions, r²SCAN's search was repeated with up to twice the starts and other random shakes. Of their 55 forms, 51 kept their energy within 0.05 eV. The other four differed by 0.3 to 0.5 eV (20 to 35% of r²SCAN's mean gap), two each way, so a search can miss a lower form. In cells four times as large, relaxed again in r²SCAN at the lower cutoff and with no new search, 55 formation energies moved by 0.13 eV, and 39 levels by 0.12 (root mean squares; both about 9% of that gap). Those of charged added O, of two holes and of two trapped electrons moved by up to 0.5. At the same structures, 16 r²SCAN levels differed in VASP by 0.04 eV, and 47 formation energies by 0.08 (root mean squares; 3 and 6% of that gap). From each method's conduction edge, 27 two-electron levels of added O, and of N, F or Cl in an O's place, lay on average 0.60 eV higher in r²SCAN than in the RPA with G₀W₀'s edge, and 0.42 higher in HSE06 (20 and 14% of G₀W₀'s gap). DD-PBE0's and HISS's differed from the RPA's by 2 and 4% of it (root mean squares). No energy or level of this defect in an amorphous film was compared with a measurement, so those and their trends with composition are unchecked. We found no sound measured energy of a peroxide of In, Ga or Zn. In crystals, the enthalpies of making Li₂O₂, SrO₂ and BaO₂ from their metals' oxides and O₂ were compared with measured ones, at 298 K and with r²SCAN's harmonic modes. HSE06's were too high by 0.29 eV for each added O (a root mean square; 49% of their size), which misses our bar of 0.2 eV, DD-PBE0's by 49%, HISS's by 41% and r²SCAN's by 27%. HSE06's changes between metals were off by 17% of the measured changes, within our bar of 50%. HSE06's gap of amorphous InGaZnO₄ is 21% under measured ones, and DD-PBE0's and HISS's are 8 to 9% over."], "members": [{"member": "cell 1, site 76", "r²SCAN": 0.42, "HSE06": 0.73, "DD-PBE0": 0.34, "HISS": 0.2, "HSE06, relaxed": 0.67}, {"member": "cell 2, site 95", "r²SCAN": 0.84, "HSE06": 1.17, "DD-PBE0": 0.78, "HISS": 0.69, "HSE06, relaxed": 1.12}, {"member": "cell 3, site 128", "r²SCAN": 0.3, "HSE06": 0.56, "DD-PBE0": 0.17, "HISS": 0.04, "HSE06, relaxed": 0.5}, {"member": "cell 4, site 94", "r²SCAN": -0.35, "HSE06": -0.12, "DD-PBE0": -0.51, "HISS": -0.64, "HSE06, relaxed": -0.16}, {"member": "cell 5, site 77", "r²SCAN": 0.79, "HSE06": 1.06, "DD-PBE0": 0.66, "HISS": 0.49, "HSE06, relaxed": 1.01}, {"member": "cell 6, site 145", "r²SCAN": 0.02, "HSE06": 0.25, "DD-PBE0": -0.15, "HISS": -0.33, "HSE06, relaxed": 0.2}], "agreement": {"margin": 0.05, "all methods": {"on_each_member's_sign": {"agree": 4, "disagree": 1, "too_close_to_tell": 1}, "on_each_pair's_order": {"agree": 14, "disagree": 0, "too_close_to_tell": 1}}, "HSE06 against r²SCAN": {"on_each_member's_sign": {"agree": 5, "disagree": 0, "too_close_to_tell": 1}, "on_each_pair's_order": {"agree": 14, "disagree": 0, "too_close_to_tell": 1}, "mean_difference": 0.272, "mean_absolute_difference_as_percent_of_the_mean_size": 59.9, "mean_absolute_difference_in_changes_between_members_as_percent_of_their_mean_size": 8.9}, "DD-PBE0 against r²SCAN": {"on_each_member's_sign": {"agree": 5, "disagree": 0, "too_close_to_tell": 1}, "on_each_pair's_order": {"agree": 14, "disagree": 0, "too_close_to_tell": 1}, "mean_difference": -0.122, "mean_absolute_difference_as_percent_of_the_mean_size": 26.8, "mean_absolute_difference_in_changes_between_members_as_percent_of_their_mean_size": 9.4}, "HISS against r²SCAN": {"on_each_member's_sign": {"agree": 4, "disagree": 0, "too_close_to_tell": 2}, "on_each_pair's_order": {"agree": 14, "disagree": 0, "too_close_to_tell": 1}, "mean_difference": -0.262, "mean_absolute_difference_as_percent_of_the_mean_size": 57.7, "mean_absolute_difference_in_changes_between_members_as_percent_of_their_mean_size": 15.2}, "HSE06, relaxed against r²SCAN": {"on_each_member's_sign": {"agree": 5, "disagree": 0, "too_close_to_tell": 1}, "on_each_pair's_order": {"agree": 14, "disagree": 0, "too_close_to_tell": 1}, "mean_difference": 0.22, "mean_absolute_difference_as_percent_of_the_mean_size": 48.5, "mean_absolute_difference_in_changes_between_members_as_percent_of_their_mean_size": 8.4}}}, {"quantity": "the formation energy at charge −2, in eV", "methods_and_checks": ["Plane-wave PAW DFT in our DFT code, in periodic amorphous cells of about 72 metal atoms that a learned potential quenched and r²SCAN relaxed. r²SCAN found the structures, and the hybrids are single points there. DD-PBE0 has 1/ε∞ of exact exchange, and HISS is a double range-separated hybrid. Each site is an O that was chosen beside its cell's widest void. \"HSE06, relaxed\" is no single point, but has each structure converged again in HSE06. At each charge DFT relaxed starting structures about the site. Where a first round of those gave a form of the wanted sort, with an even number of electrons, a learned potential proposed more. The lowest form of that sort was taken, which needn't be the lowest in the cell. Where hops were searched, it then settled, step by step, into any lower minimum that it reaches with its charge kept, either over less than 0.2 eV or, if that minimum is no hop away, by a way no higher than its lowest hop. The film wasn't annealed about it. The two added O stay bonded: as a molecule at 0, a superoxide at −1 and a peroxide at −2. Unlike other even forms, the molecule was relaxed with spin, as a triplet, and has to keep at least 1.4 of its spin of 2 on its own atoms. Two separate added O may lie lower, and so may the charge −4, as two oxide ions. The first starts lay within about 3.5 Å of the chosen O, and were followed wherever they relaxed to. No dispersion correction was added, which would lower a molecule's energy in the film. Its turning and rattling are treated as harmonic vibrations, which is crude in a wide void. A formation energy has the Fermi level at the same method's conduction edge, counts O from ½O₂ at rest, and has Kumagai and Oba's correction for a charge's images. A level (q/q′) is the Fermi level at which those charges' lowest forms tie. Unless they say otherwise, levels are counted from the same method's conduction edge in the perfect cell, with its atoms at rest, so a positive one is in the band. The valence edge is that cell's highest filled level, and a level under it means that the holes would rather be in the band. Two charges' forms may lie at different places, and what is calculated from both then includes the energy of that move. A site that has no such form, as one that traps nothing, has no value. At 30 sites of ten such defects in three compositions, r²SCAN's search was repeated with up to twice the starts and other random shakes. Of their 55 forms, 51 kept their energy within 0.05 eV. The other four differed by 0.3 to 0.5 eV (20 to 35% of r²SCAN's mean gap), two each way, so a search can miss a lower form. In cells four times as large, relaxed again in r²SCAN at the lower cutoff and with no new search, 55 formation energies moved by 0.13 eV, and 39 levels by 0.12 (root mean squares; both about 9% of that gap). Those of charged added O, of two holes and of two trapped electrons moved by up to 0.5. At the same structures, 16 r²SCAN levels differed in VASP by 0.04 eV, and 47 formation energies by 0.08 (root mean squares; 3 and 6% of that gap). From each method's conduction edge, 27 two-electron levels of added O, and of N, F or Cl in an O's place, lay on average 0.60 eV higher in r²SCAN than in the RPA with G₀W₀'s edge, and 0.42 higher in HSE06 (20 and 14% of G₀W₀'s gap). DD-PBE0's and HISS's differed from the RPA's by 2 and 4% of it (root mean squares). No energy or level of this defect in an amorphous film was compared with a measurement, so those and their trends with composition are unchecked. We found no sound measured energy of a peroxide of In, Ga or Zn. In crystals, the enthalpies of making Li₂O₂, SrO₂ and BaO₂ from their metals' oxides and O₂ were compared with measured ones, at 298 K and with r²SCAN's harmonic modes. HSE06's were too high by 0.29 eV for each added O (a root mean square; 49% of their size), which misses our bar of 0.2 eV, DD-PBE0's by 49%, HISS's by 41% and r²SCAN's by 27%. HSE06's changes between metals were off by 17% of the measured changes, within our bar of 50%. HSE06's gap of amorphous InGaZnO₄ is 21% under measured ones, and DD-PBE0's and HISS's are 8 to 9% over."], "members": [{"member": "cell 1, site 76", "note": "One of its forms is shallow in r²SCAN.", "r²SCAN": 0.32, "HSE06": 0.48, "DD-PBE0": -0.27, "HISS": -0.44, "HSE06, relaxed": 0.4}, {"member": "cell 2, site 95", "r²SCAN": 0.83, "HSE06": 1.0, "DD-PBE0": 0.25, "HISS": 0.13, "HSE06, relaxed": 0.9}, {"member": "cell 3, site 128", "r²SCAN": -0.15, "HSE06": -0.11, "DD-PBE0": -0.87, "HISS": -1.06, "HSE06, relaxed": -0.18}, {"member": "cell 4, site 94", "r²SCAN": -0.67, "HSE06": -0.59, "DD-PBE0": -1.35, "HISS": -1.56, "HSE06, relaxed": -0.68}, {"member": "cell 5, site 77", "note": "One of its forms is shallow in r²SCAN.", "r²SCAN": 1.19, "HSE06": 1.3, "DD-PBE0": 0.54, "HISS": 0.36, "HSE06, relaxed": 1.22}, {"member": "cell 6, site 145", "r²SCAN": -0.3, "HSE06": -0.1, "DD-PBE0": -0.83, "HISS": -0.8, "HSE06, relaxed": -0.21}], "agreement": {"margin": 0.05, "all methods": {"on_each_member's_sign": {"agree": 5, "disagree": 1}, "on_each_pair's_order": {"agree": 14, "disagree": 1}}, "HSE06 against r²SCAN": {"on_each_member's_sign": {"agree": 6, "disagree": 0}, "on_each_pair's_order": {"agree": 14, "disagree": 0, "too_close_to_tell": 1}, "mean_difference": 0.127, "mean_absolute_difference_as_percent_of_the_mean_size": 22.0, "mean_absolute_difference_in_changes_between_members_as_percent_of_their_mean_size": 8.5}, "DD-PBE0 against r²SCAN": {"on_each_member's_sign": {"agree": 5, "disagree": 1}, "on_each_pair's_order": {"agree": 14, "disagree": 0, "too_close_to_tell": 1}, "mean_difference": -0.625, "mean_absolute_difference_as_percent_of_the_mean_size": 108.4, "mean_absolute_difference_in_changes_between_members_as_percent_of_their_mean_size": 10.0}, "HISS against r²SCAN": {"on_each_member's_sign": {"agree": 5, "disagree": 1}, "on_each_pair's_order": {"agree": 14, "disagree": 1}, "mean_difference": -0.765, "mean_absolute_difference_as_percent_of_the_mean_size": 132.7, "mean_absolute_difference_in_changes_between_members_as_percent_of_their_mean_size": 20.4}, "HSE06, relaxed against r²SCAN": {"on_each_member's_sign": {"agree": 6, "disagree": 0}, "on_each_pair's_order": {"agree": 14, "disagree": 0, "too_close_to_tell": 1}, "mean_difference": 0.0383, "mean_absolute_difference_as_percent_of_the_mean_size": 9.0, "mean_absolute_difference_in_changes_between_members_as_percent_of_their_mean_size": 6.9}}}]}